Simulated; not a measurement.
{"formula": "Sr3PtBi3", "space_group": "C2/m", "property": "relaxed structure and formation energy", "method": {"name": "r²SCAN+rVV10", "program": "dft"}, "notes": ["The values with spin–orbit coupling rest on a further run, with no atom moved. All the others leave it out. In our tests on four compounds of Pb, formation energies lay 0.12 eV per atom below measured enthalpies on average without the coupling, and 0.03 below with it.", "The hull is built from a list of measured and predicted phases of these elements, in the same method. Most of those were relaxed by a learned potential and then loosely by DFT, which in a few left the potential's cell as it was.", "In our tests the cohesive energies of 22 transition metals missed by 0.4 eV per atom on average, and a compound carries its elements' errors in proportion.", "Without spin–orbit coupling, which lowers free atoms of Tl, Pb, Bi and Po, the cohesive energy is too high.", "The states at the Fermi level are averaged over about 0.1 eV.", "A label such as Sr1 counts that element's sites, in the structure's order.", "The formation energy is relative to fcc Sr (ferromagnetic in r²SCAN+rVV10, unlike the real metal; the moments lower that metal by about 8 meV per Sr atom), fcc Pt and rhombohedral Bi.", "Our list of phases has no other structure of this formula, so none was compared."], "values": {"formation_energy_eV_per_atom": -0.883, "energy_above_hull_meV_per_atom": 72, "cohesive_energy_eV_per_atom": 3.68, "band_gap_eV": 0.0, "states_at_fermi_level_per_eV_per_atom": 0.41, "unenhanced_sommerfeld_coefficient_mJ_per_K2_per_mol_of_atoms": 0.97, "density_g_per_cm3": 8.09, "volume_Å3_per_atom": 31.83, "magnetic_order": "none", "formation_energy_with_spin_orbit_eV_per_atom": -0.856, "band_gap_with_spin_orbit_eV": 0.0, "states_at_fermi_level_with_spin_orbit_per_eV_per_atom": null, "dimensions_of_bonding": 3, "is_polar": false, "nearest_neighbours_Å": {"Pt–Bi": 2.75, "Bi–Bi": 3.18, "Sr–Bi": 3.29, "Sr–Pt": 3.41}, "neighbours": {"Sr1": "7 Bi at 3.34 to 3.78 Å, 4 Pt (1 at 3.42, 2 at 3.56 and 1 at 3.68 Å) and 4 Sr (1 at 4.03, 1 at 4.09 and 2 at 4.21 Å)", "Sr2": "7 Bi at 3.29 to 3.65 Å and 4 Sr (1 at 3.58, 1 at 4.08 and 2 at 4.38 Å)", "Sr3": "2 Pt at 3.41 Å, 6 Bi (2 at 3.45, 3 at 3.47 and 1 at 3.56 Å) and 6 Sr at 4.08 to 4.38 Å", "Pt": "4 Bi (2 at 2.75, 1 at 2.85 and 1 at 2.98 Å) and 6 Sr at 3.41 to 3.68 Å", "Bi1": "1 Bi at 3.18 Å and 7 Sr at 3.29 to 3.65 Å", "Bi2": "3 Pt (2 at 2.75 and 1 at 2.98 Å), 6 Sr at 3.34 to 3.78 Å and 3 Bi (1 at 3.46 and 2 at 3.78 Å)", "Bi3": "1 Pt at 2.85 Å, 1 Bi at 3.18 Å and 7 Sr at 3.38 to 3.56 Å"}, "lowest_mixture_of_other_formulas": [{"formula": "Sr11Bi10", "space_group": "I4/mmm", "share_of_atoms": 0.462, "formation_energy_eV_per_atom": -1.06, "structure_is_from": "the Materials Project"}, {"formula": "SrPtBi", "space_group": "Pnma", "share_of_atoms": 0.429, "formation_energy_eV_per_atom": -0.868, "structure_is_from": "Alexandria"}, {"formula": "Sr2Bi3", "space_group": "Pnna", "share_of_atoms": 0.11, "formation_energy_eV_per_atom": -0.855, "structure_is_from": "the Materials Project"}], "energy_above_that_mixture_meV_per_atom": 72}, "structure": {"cell": {"a": 12.104, "b": 4.768, "c": 16.146, "beta": 106.98}, "sites": [["Sr", "4i", 0.0408, 0, 0.3876], ["Sr", "4i", 0.0671, 0, 0.915], ["Sr", "4i", 0.2656, 0, 0.2416], ["Pt", "4i", 0.2399, 0, 0.6087], ["Bi", "4i", 0.3396, 0, 0.9178], ["Bi", "4i", 0.3506, 0, 0.4665], ["Bi", "4i", 0.4393, 0, 0.756]], "relaxed_in": "r²SCAN+rVV10", "before_relaxation": {"source": "a calculated one from the Alexandria database", "space_group": "C2/m", "cell": {"a": 12.274, "b": 4.817, "c": 16.366, "beta": 106.99}, "sites": [["Sr", "4i", 0.0397, 0, 0.3869], ["Sr", "4i", 0.0679, 0, 0.9144], ["Sr", "4i", 0.2656, 0, 0.2416], ["Pt", "4i", 0.239, 0, 0.6104], ["Bi", "4i", 0.3408, 0, 0.919], ["Bi", "4i", 0.3497, 0, 0.467], ["Bi", "4i", 0.4386, 0, 0.7561]]}}, "notes_on_the_results": {"notes": ["DFT reaches this structure both by itself and after a learned potential has taken the relaxation's first steps. No distortion of lower symmetry was looked for, except any that an order of spins or orbitals brings, so the crystal may be unstable against one.", "No moments survive from a start with parallel spins.", "No value is given for the states at the Fermi level with spin–orbit coupling, since the states vary too steeply with energy there for an average to describe them."], "on_the_method": {"known_error": "On compounds with a large volume per atom in our tests, it missed measured formation enthalpies by 0.06 eV per atom and volumes by 1.7% on average. Its competing phases and elements may have used any of our builds. Put on one zero, their energies agreed within 0.13 meV per atom in nine of ten, but about one magnetic run in fifty ended in another state."}}, "run_times": {"relaxation_and_ground_state": ["The learned potential PET-MAD, first guess at the structure, which DFT may not use (14 atoms): 11 s on 4 vCPUs (AMD EPYC).", "r²SCAN+rVV10 single point, 2 runs (14 atoms, 25 k-points, spin-polarised): 37 to 40 s each on 4 vCPUs (Intel Xeon).", "r²SCAN+rVV10 single point, 3 runs (14 atoms): from 7 s (96 k-points, light settings) to 16 s (225 k-points) on 16 vCPUs, summing to 37 s.", "r²SCAN+rVV10 relaxation, 2 runs (14 atoms): 17 s (36 k-points, 7 steps) and 22 s (108 k-points, 9 steps) on 16 vCPUs.", "r²SCAN+rVV10 single point with band energies (14 atoms, 120 k-points, bands at 168 k-points): 52 s on 16 vCPUs (Intel Xeon).", "r²SCAN+rVV10 single point with density of states (14 atoms, 54 k-points, 432-point k-mesh for the density of states): 16 s on 16 vCPUs (AMD EPYC).", "r²SCAN+rVV10+SOC single point with density of states (14 atoms, 54 k-points, 432-point k-mesh for the density of states): 1.7 min on 16 vCPUs (Intel Xeon).", "Together these used 71 vCPU-minutes."]}}